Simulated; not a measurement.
{"formula": "Sc5Co6Al", "space_group": "Cmmm", "property": "magnetocrystalline anisotropy and orbital moments", "method": {"name": "r²SCAN with spin–orbit coupling, in the projected form, by second variation, summed by tetrahedra, without the spins' canting", "program": "dft", "known_error": "On 20 ferromagnetic metals in our tests, given their measured structures and orders, it had the measured easy direction for 16 and the anisotropy constant within a factor of two for 10, but another order can reverse its sign. r²SCAN has no unique form for spins that can tilt. On 60 random magnets with small cells, in the DFT code but with smearing, older PAW data and coarser k-meshes, the spin–orbit part in its multicollinear form, which we trust less, differed from the projected form's by a median of 21%, and had the other sign for 6."}, "notes": ["The anisotropy is for 0 K, and includes the dipolar energy. We haven't tested the orbital moments against measurements.", "The remaining notes are on the crystal's structure and ground state.", "r²SCAN puts the magnetic metals Cr, Fe and Co too low in energy beside many of their compounds, so one that has been made can seem unstable, most of all where that element is among its competing phases.", "r²SCAN can give a metal moments that are too large, or that the real one lacks, and can choose the wrong order."], "values": {"anisotropy_constant_MJ_per_m3": 0.028, "anisotropy_energy_meV_per_magnetic_atom": 0.0051, "easy_axis": "a", "hard_axis": "c", "direction_is_clear_of_the_k_point_error": false, "orbital_moments_μB": {"spins along a": {"Co1": 0.043, "Co2": 0.044}, "spins along b": {"Co1": 0.045, "Co2": 0.044}}}, "structure": {"cell": {"a": 4.396, "b": 13.217, "c": 6.087}, "sites": [["Sc", "2a", 0, 0, 0], ["Sc", "4i", 0, 0.3328, 0], ["Sc", "4j", 0, 0.338, 0.5], ["Co", "4l", 0, 0.5, 0.256], ["Co", "8n", 0, 0.1635, 0.2562], ["Al", "2d", 0, 0, 0.5]], "relaxed_in": "r²SCAN", "starting_structure": "a calculated one from the Alexandria database"}, "ground_state": {"method": "r²SCAN", "program": "dft", "energy_above_hull_meV_per_atom": 27, "magnetic_order": "antiferromagnetic"}, "notes_on_the_results": {"notes": ["In the calculated order, spins are opposed in all of the Co2–Co2 pairs at 2.97 Å and in all of the Co1–Co1 pairs at 2.97 Å. An element's sites are numbered as they come in the structure. The real crystal's pattern can be another.", "Spin–orbit coupling is added to the collinear state by second variation. In r²SCAN the spin moments within atomic spheres are Co1 ±1.15, Co2 ±1.17 μB.", "The easiest direction comes out as a. Spins along b cost 0.0051 meV per magnetic atom more, and along c, the hardest, 0.0902. The barrier between the first two is K = 0.028 MJ/m³, to within about 0.033 from the k-points and how they are summed. K is too near its error, so which direction is easier isn't settled.", "In meV per magnetic atom, the energy along b less that along a is made of +0.0026 from spin–orbit coupling in second variation with smearing, +0.0025 from removing the smearing and +0.0000 from the dipolar fields between the atoms (without a sample's shape). Half the change in each element's spin–orbit energy is Sc +0.0000, Co +0.0026, Al +0.0000. That splits what two elements cause together equally between them, and would add up to the first part if second order were exact. The shares leave out what removing the smearing adds, so they are at best a rough guide to which element causes the anisotropy.", "Orbital moments are means over a site's atoms, projected on orthogonalised (Löwdin) atomic orbitals, in second variation, and positive where parallel to the atom's spin.", "The dipolar part is summed over the spin density of the run without spin–orbit coupling. It leaves out each atom's field on itself, taking an atom to be all the points that lie nearest to it.", "In its projected form, r²SCAN sees the spin density only along the direction that is being tested, so a tilt of the spins away from that direction has no exchange field. Symmetry lets the spins cant when they lie along some of these directions. The projected form leaves out the energy of that canting, which can exceed the whole anisotropy, and reverse its sign.", "The finest k-mesh has 8,100 points. The directions' energies are summed on it by tetrahedra, which have no smearing but converge more slowly with the k-mesh. The density, the spin and orbital moments and the elements' shares have a Gaussian smearing of 0.1 eV. The PAW data and the cutoff, of 561 eV, are the defaults of the DFT code."]}, "run_times": {"this_property": ["r²SCAN single point (12 atoms, 300 k-points, spin-polarised): 68 s on 8 vCPUs (Intel Xeon).", "NumPy and SciPy, dipolar sum over the spin density: 8 s on 8 vCPUs (Intel Xeon).", "r²SCAN single point with force-theorem magnetic anisotropy, continued from the converged state, 2 runs (12 atoms, 300 k-points, spin-polarised): 7.1 min (2,400-point k-mesh for the non-self-consistent bands) and 20 min (8,100-point k-mesh for the non-self-consistent bands) on 8 vCPUs (Intel Xeon).", "Together these used 3.8 vCPU-hours."]}}